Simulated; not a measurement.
{"formula": "TiNiGe", "space_group": "F-43m", "property": "electronic permittivity and Born charges", "method": {"name": "HSE06 perturbation theory, with the ions held, on the structure from r²SCAN", "program": "dft", "known_error": "In our tests of HSE06 on 19 crystals without moments, the electronic permittivity was typically 2% from the measured one, and at worst 35% too low."}, "notes": ["The indices and the reflectance, at normal incidence, hold well below the gap and above the vibrations, and the polarisability is by Clausius and Mossotti's relation.", "The structure's stability wasn't tested in HSE06.", "The remaining notes are on the crystal's structure and ground state.", "In an intermetallic compound, boride, carbide or silicide of a transition metal, the gap in r²SCAN can be too wide as well as too narrow."], "caution": "Some of these results are doubtful; see the notes after them.", "structure": {"cell": {"a": 5.619}, "sites": [["Ti", "4a", 0, 0, 0], ["Ni", "4c", 0.25, 0.25, 0.25], ["Ge", "4b", 0.5, 0.5, 0.5]], "relaxed_in": "r²SCAN", "starting_structure": "a calculated one from the Alexandria database"}, "values": {"electronic_permittivity": 18.9, "refractive_index": 4.35, "principal_refractive_indices": [4.351, 4.351, 4.351], "birefringence": 0.0, "reflectance_below_the_gap": 0.392, "electronic_polarisability_Å3_per_formula_unit": 9.07, "electronic_permittivity_tensor": [[18.9, 0, 0], [0, 18.9, 0], [0, 0, 18.9]], "born_charges_e": [{"site": "Ti", "mean": 3.04}, {"site": "Ni", "mean": -3.91}, {"site": "Ge", "mean": 0.87}]}, "ground_state": {"method": "r²SCAN", "program": "dft", "energy_above_hull_meV_per_atom": 0, "magnetic_order": "none"}, "notes_on_the_results": {"notes": ["Where the gap without exact exchange is narrow or closed, as it is here, HSE06's electronic permittivity can be far off."]}, "run_times": {"this_property": ["HSE06 single point (3 atoms, 5×5×5 k-mesh): 3 s on 16 vCPUs (AMD EPYC).", "HSE06 DFPT permittivity and Born charges with their ground state (3 atoms, 5×5×5 k-mesh, 6×6×6 k-mesh for the field's response in a reduced basis, 10×10×10 k-mesh for the sum of the electric susceptibility, 3×3×3 k-mesh for the exact exchange in that response): 64 s on 16 vCPUs (Intel Xeon).", "Together these used 18 vCPU-minutes."]}}